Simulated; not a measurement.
{"material": "amorphous SiO₂/largely crystalline HfO₂ with an oxide layer of 75% Rb and 25% Ta", "family": "dipole layers between amorphous silica and largely crystalline hafnia", "design": {"dopant": "Ta", "codopant": "Rb", "share": 75}, "added_cations_1e14_per_cm2": {"Rb": 5.44, "Ta": 1.81}, "method": "Learned potentials made this structure. NEP89 quenched the two films, and PET-MAD relaxed them, and then, with every mass set to 25 u, melted the middle of the stack at 5000 K, held it at 3200 K for 4.5 ps, cooled it to 1400 K in 9 ps and then to 100 K, and relaxed it. r²SCAN at 500 eV (PAW, Γ point, dipole correction) then relaxed it for up to 12 steps, towards 0.12 eV/Å. Atoms tagged 0 stayed where the potentials put them, and those tagged 2 moved as one body. The undoped stacks' and crystalline oxides' values were calculated beforehand in the DFT code, with the same PAW files. A threshold shift is the vacuum step of a blank, which is the same stack with a layer of HfO₂, less this stack's.", "check_against_measurements": "This method missed its check: for six elements, differences between mean shifts were 0.32 V off, where 0.25 was allowed and predicting no change gives 0.44. That supports a large change's direction, and not its size. The other quantities are unchecked. No measured shift was compared for Rb.", "limits": "There is no silicon channel, gate metal or fixed charge, and the layer was put at the interface by hand. The potentials have no explicit long-range electrostatics. PET-MAD's energies favour large dipoles more than r²SCAN's do, so it probably exaggerates differences between layers. The slab's free faces can set its gap. The melt's height is fixed by an assumed volume for each oxide, which the added thickness mostly repeats.", "note": "This is one small glass. Its step scatters from glass to glass by 0.6 to 1.2 V, depending on the layer, so only the mean of many is a prediction. A state's shares are as the DFT code divides it among the atoms, and another division would give other shares.", "zero_of_the_shifts": "The blank only adds HfO₂ to HfO₂, which should shift nothing, yet its vacuum step lies 0.26 ± 0.05 V from that of the stack with no layer, for an unknown cause. So the zero of these shifts is unsure by about that much, and those from the blank were mostly more negative than the measured ones.", "threshold_shift_of_all_cells_V": {"mean": -1.514, "standard_error": 0.102, "cells": 122, "mean_from_the_stack_with_no_layer": -1.242}, "r2SCAN": {"vacuum_step_hafnia_less_silica_eV": -1.237, "slab_gap_eV": 3.519, "highest_filled_state_shares": {"O": 0.93, "Si": 0.05, "Hf": 0.0, "Rb": 0.01, "Ta": 0.0}, "lowest_empty_state_shares": {"O": 0.41, "Si": 0.0, "Hf": 0.56, "Rb": 0.02, "Ta": 0.0}, "threshold_shift_V": -0.263, "largest_force_left_eV_per_angstrom": 0.104, "dopants": {"Rb": {"effective_coordination_number": 5.64, "oxygen_bond_angstrom": 2.889, "share_of_its_oxygens_on_Si": 0.57, "share_of_its_oxygens_on_Hf": 0.43}, "Ta": {"effective_coordination_number": 4.61, "oxygen_bond_angstrom": 1.912, "share_of_its_oxygens_on_Si": 0.3, "share_of_its_oxygens_on_Hf": 0.6}}, "Si_O_Si_bridges": 45, "oxygens_on_one_Si": 6, "O_O_bonds": 0}, "structure_from_the_learned_potentials": {"cell_angstrom": [10.5, 10.5, 30.0], "elements": "O Si O O O O Si O O O Si O O O Si O O Si O Si O Si O O O Si O Si Si O Si Si O O O O Si O O O O O Si O O O O O Si Si Si Si O O O O O O O O Si O O Si Si Si O O Si O Si O O Hf O Hf Hf Hf Hf O Hf O Hf Hf O O Hf O Hf O Hf O Hf O O Hf O O O Hf O Hf O O O O O O O O O O Hf O O O O O O O O O O O Hf Hf Hf O Hf O O Hf O O O O Hf O Hf O Hf O O O O O Rb O O O O Rb O Rb Rb Rb Ta Ta Rb O", "tags": "0101000010011010010001010111010000100011110111101101010110111110100100111122112212211212121122221111122122211221212221111222122111121211122221211111111111111111", "positions_angstrom": [[2.121, 7.28, 5.49], [5.63, 8.295, 10.041], [10.264, 1.556, 8.224], [6.485, 3.794, 15.818], [2.691, 8.242, 7.979], [8.355, 8.876, 7.044], [4.831, 10.38, 6.373], [0.05, 10.174, 6.264], [6.746, 1.705, 14.164], [6.27, 8.581, 8.612], [0.687, 0.964, 7.001], [4.215, 0.28, 12.943], [1.631, 2.662, 10.009], [10.127, 7.461, 5.861], [1.15, 8.556, 11.437], [0.096, 8.623, 8.276], [5.405, 4.219, 6.639], [5.132, 6.065, 10.349], [1.073, 3.748, 7.829], [0.381, 2.865, 8.984], [3.674, 9.359, 5.795], [9.38, 3.279, 11.625], [3.021, 3.514, 5.966], [10.171, 9.062, 12.047], [0.8, 4.905, 5.506], [3.93, 4.298, 12.746], [0.152, 5.658, 13.672], [5.69, 2.732, 14.918], [0.868, 6.426, 6.073], [4.669, 5.048, 11.513], [1.425, 3.586, 6.254], [3.498, 0.993, 8.596], [4.831, 1.484, 5.899], [4.603, 10.494, 7.966], [6.137, 1.341, 11.588], [6.742, 6.724, 6.882], [9.913, 8.779, 6.814], [4.023, 2.496, 8.198], [3.805, 0.944, 10.195], [1.486, 5.021, 11.392], [7.882, 10.081, 12.996], [8.808, 4.701, 12.14], [6.857, 8.356, 7.126], [4.201, 7.41, 10.136], [1.665, 7.481, 12.633], [9.68, 3.372, 10.006], [6.438, 6.995, 10.743], [1.055, 6.288, 7.692], [1.481, 5.905, 12.772], [8.998, 5.779, 13.377], [1.317, 7.613, 8.582], [9.018, 8.848, 13.165], [0.813, 2.128, 5.851], [2.09, 9.767, 11.325], [2.126, 0.716, 7.743], [4.918, 3.69, 13.828], [3.013, 3.071, 12.21], [6.137, 9.443, 6.13], [8.501, 2.052, 12.178], [1.162, 7.482, 10.179], [4.726, 0.44, 11.462], [0.352, 2.908, 12.304], [2.879, 5.343, 13.506], [5.452, 5.758, 7.253], [7.28, 1.116, 12.697], [3.242, 7.932, 6.461], [4.287, 6.706, 6.646], [5.482, 9.55, 10.962], [4.372, 2.923, 6.655], [5.309, 5.519, 8.859], [1.64, 3.391, 11.432], [9.55, 8.915, 14.726], [4.17, 4.739, 20.847], [7.761, 5.524, 19.096], [2.603, 3.37, 22.489], [4.353, 4.784, 22.975], [4.443, 5.646, 18.936], [9.734, 3.022, 20.206], [4.352, 10.031, 22.989], [6.107, 5.896, 22.695], [5.863, 8.55, 20.281], [9.602, 3.366, 22.493], [0.852, 4.781, 22.975], [2.611, 8.669, 20.378], [9.728, 9.574, 18.759], [2.602, 0.644, 22.693], [9.762, 8.566, 20.48], [4.352, 8.657, 24.46], [0.97, 0.515, 18.751], [7.849, 3.408, 24.448], [4.399, 2.073, 18.005], [9.625, 4.445, 18.693], [9.604, 2.115, 24.077], [2.602, 8.618, 22.505], [4.349, 3.412, 24.446], [0.854, 10.029, 22.989], [8.21, 5.322, 14.673], [7.872, 9.547, 20.751], [7.994, 1.789, 20.52], [0.505, 6.05, 19.002], [6.34, 1.62, 18.554], [7.855, 4.782, 22.978], [0.852, 6.216, 24.506], [0.832, 9.942, 20.849], [4.353, 0.973, 24.505], [6.1, 3.371, 22.491], [6.1, 8.619, 22.505], [0.884, 4.559, 20.674], [2.34, 5.931, 18.39], [0.853, 0.971, 24.507], [0.856, 3.41, 24.446], [2.593, 1.376, 17.917], [2.603, 7.362, 24.084], [4.066, 7.534, 19.645], [7.858, 6.215, 24.509], [9.602, 0.638, 22.698], [6.105, 0.644, 22.695], [6.29, 6.644, 19.79], [0.018, 7.436, 17.348], [4.369, 2.098, 20.218], [1.106, 2.049, 20.194], [9.604, 5.894, 22.691], [9.601, 8.615, 22.504], [4.353, 6.217, 24.504], [6.308, 2.867, 20.396], [7.851, 10.029, 22.991], [6.103, 2.119, 24.076], [0.991, 7.373, 20.434], [2.71, 3.314, 20.383], [7.921, 4.348, 20.822], [6.124, 4.203, 18.899], [2.604, 2.12, 24.075], [0.609, 10.352, 16.64], [2.602, 5.896, 22.69], [6.328, 9.468, 18.665], [3.494, 3.775, 18.469], [7.866, 0.301, 18.911], [7.853, 0.97, 24.51], [9.604, 7.362, 24.084], [0.853, 8.657, 24.46], [6.105, 7.365, 24.086], [4.32, 9.745, 20.917], [7.848, 8.656, 24.462], [9.101, 6.858, 19.766], [9.638, 1.639, 18.637], [7.746, 6.317, 17.232], [4.329, 8.062, 13.0], [6.042, 7.147, 14.843], [8.252, 10.217, 16.895], [4.674, 1.994, 15.948], [4.968, 5.874, 17.0], [2.859, 7.975, 16.618], [8.553, 7.293, 12.947], [2.308, 4.243, 16.075], [5.954, 9.791, 15.634], [8.981, 2.668, 16.146], [9.781, 9.101, 16.669], [6.59, 5.789, 15.881], [1.672, 0.585, 13.621], [2.177, 9.423, 18.674]]}, "structure_after_r2SCAN": {"cell_angstrom": [10.5, 10.5, 30.0], "elements": "O Si O O O O Si O O O Si O O O Si O O Si O Si O Si O O O Si O Si Si O Si Si O O O O Si O O O O O Si O O O O O Si Si Si Si O O O O O O O O Si O O Si Si Si O O Si O Si O O Hf O Hf Hf Hf Hf O Hf O Hf Hf O O Hf O Hf O Hf O Hf O O Hf O O O Hf O Hf O O O O O O O O O O Hf O O O O O O O O O O O Hf Hf Hf O Hf O O Hf O O O O Hf O Hf O Hf O O O O O Rb O O O O Rb O Rb Rb Rb Ta Ta Rb O", "tags": "0101000010011010010001010111010000100011110111101101010110111110100100111122112212211212121122221111122122211221212221111222122111121211122221211111111111111111", "positions_angstrom": [[2.121, 7.28, 5.49], [5.66, 8.298, 10.053], [10.264, 1.556, 8.224], [6.656, 3.851, 15.67], [2.691, 8.242, 7.979], [8.355, 8.876, 7.044], [4.831, 10.38, 6.373], [0.05, 10.174, 6.264], [6.929, 1.724, 14.05], [6.27, 8.581, 8.612], [0.687, 0.964, 7.001], [4.334, 0.358, 12.934], [1.638, 2.616, 9.993], [10.127, 7.461, 5.861], [1.297, 8.563, 11.408], [0.096, 8.623, 8.276], [5.405, 4.219, 6.639], [5.191, 6.074, 10.343], [1.073, 3.748, 7.829], [0.381, 2.865, 8.984], [3.674, 9.359, 5.795], [9.45, 3.322, 11.578], [3.021, 3.514, 5.966], [10.334, 9.16, 11.927], [0.8, 4.905, 5.506], [4.032, 4.266, 12.685], [0.312, 5.602, 13.598], [5.879, 2.751, 14.798], [0.868, 6.426, 6.073], [4.77, 5.002, 11.458], [1.425, 3.586, 6.254], [3.498, 0.993, 8.596], [4.831, 1.484, 5.899], [4.603, 10.494, 7.966], [6.226, 1.347, 11.495], [6.742, 6.724, 6.882], [9.913, 8.779, 6.814], [4.023, 2.496, 8.198], [3.85, 0.974, 10.187], [1.631, 5.029, 11.311], [8.005, 10.082, 12.85], [8.892, 4.747, 12.076], [6.857, 8.356, 7.126], [4.24, 7.408, 10.173], [1.751, 7.478, 12.613], [9.708, 3.436, 9.964], [6.496, 7.004, 10.721], [1.055, 6.288, 7.692], [1.625, 5.895, 12.703], [9.18, 5.812, 13.296], [1.317, 7.613, 8.582], [9.186, 8.905, 13.037], [0.813, 2.128, 5.851], [2.326, 9.703, 11.313], [2.126, 0.716, 7.743], [5.053, 3.661, 13.722], [3.079, 3.054, 12.174], [6.137, 9.443, 6.13], [8.596, 2.063, 12.056], [1.207, 7.482, 10.172], [4.796, 0.469, 11.432], [0.418, 2.967, 12.271], [3.012, 5.338, 13.447], [5.452, 5.758, 7.253], [7.391, 1.114, 12.578], [3.242, 7.932, 6.461], [4.287, 6.706, 6.646], [5.527, 9.56, 10.961], [4.372, 2.923, 6.655], [5.309, 5.519, 8.859], [1.716, 3.396, 11.387], [9.763, 9.031, 14.565], [4.5, 4.9, 20.626], [8.079, 5.703, 18.865], [2.946, 3.531, 22.258], [4.696, 4.945, 22.744], [4.751, 5.805, 18.729], [10.052, 3.199, 19.981], [4.696, 10.192, 22.758], [6.451, 6.057, 22.464], [6.198, 8.706, 20.058], [9.945, 3.527, 22.262], [1.196, 4.942, 22.744], [2.956, 8.838, 20.134], [10.044, 9.734, 18.543], [2.946, 0.805, 22.462], [10.091, 8.723, 20.26], [4.695, 8.818, 24.229], [1.276, 0.673, 18.575], [8.192, 3.569, 24.217], [4.705, 2.212, 17.852], [9.942, 4.614, 18.456], [9.947, 2.276, 23.846], [2.945, 8.779, 22.274], [4.693, 3.573, 24.215], [1.197, 10.19, 22.758], [8.441, 5.336, 14.604], [8.205, 9.716, 20.532], [8.332, 1.959, 20.31], [0.829, 6.208, 18.81], [6.659, 1.775, 18.372], [8.198, 4.943, 22.748], [1.196, 6.377, 24.275], [1.164, 10.113, 20.61], [4.697, 1.134, 24.274], [6.443, 3.532, 22.26], [6.444, 8.78, 22.274], [1.212, 4.73, 20.456], [2.648, 6.083, 18.182], [1.197, 1.132, 24.276], [1.199, 3.571, 24.215], [2.873, 1.575, 17.775], [2.947, 7.524, 23.853], [4.398, 7.718, 19.38], [8.202, 6.376, 24.278], [9.946, 0.8, 22.466], [6.448, 0.805, 22.464], [6.607, 6.796, 19.595], [0.327, 7.601, 17.157], [4.693, 2.268, 20.026], [1.41, 2.219, 20.008], [9.948, 6.055, 22.46], [9.944, 8.776, 22.273], [4.696, 6.378, 24.273], [6.646, 3.044, 20.178], [8.195, 10.19, 22.76], [6.447, 2.28, 23.845], [1.322, 7.555, 20.201], [3.024, 3.467, 20.168], [8.252, 4.515, 20.588], [6.457, 4.362, 18.667], [2.947, 2.281, 23.844], [0.916, 10.499, 16.411], [2.945, 6.057, 22.459], [6.668, 9.616, 18.442], [3.81, 3.932, 18.268], [8.185, 0.47, 18.708], [8.197, 1.131, 24.279], [9.948, 7.523, 23.853], [1.197, 8.818, 24.229], [6.448, 7.526, 23.855], [4.659, 9.909, 20.684], [8.192, 8.817, 24.231], [9.419, 7.024, 19.554], [9.967, 1.816, 18.413], [7.937, 6.517, 17.019], [4.375, 8.137, 13.014], [6.296, 7.151, 14.563], [8.571, 10.421, 16.698], [4.904, 1.971, 15.814], [5.178, 6.007, 16.78], [3.112, 8.089, 16.377], [8.795, 7.327, 12.846], [2.373, 4.196, 16.006], [6.255, 9.777, 15.556], [9.216, 2.752, 15.874], [10.08, 9.262, 16.491], [6.796, 5.864, 15.7], [1.787, 0.625, 13.564], [2.505, 9.594, 18.438]]}, "run_times": ["melt and quench of 2 cells with the learned potential PET-MAD, 64 runs (160 atoms): 2,483 to 6,581 s each on 4 vCPUs (AMD EPYC, Intel Xeon).", "r²SCAN relaxation, 122 runs (160 atoms): 119 to 1,539 s each on 16 vCPUs (AMD EPYC, Intel Xeon).", "HSE06 single point, 3 runs (160 atoms): 380 to 467 s each on 16 vCPUs (AMD EPYC)."]}